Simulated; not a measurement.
{"formula": "Ru5CuSi4", "space_group": "P4/mmm", "property": "plasma frequency and Fermi velocity", "method": {"name": "r²SCAN", "program": "The DFT code and BoltzTraP2 26.3.1", "known_error": "In our tests on 28 metals, its plasma frequencies missed the measured ones by 13% in the median and were mostly too high, most of all in the magnets Fe and FeSn, at 1.7 and 2.6 times the measured."}, "notes": ["BoltzTraP2 interpolated the bands from 2640 irreducible k-points. The sums over the Fermi surface are at 300 K, without spin–orbit coupling. The plasma frequency is Drude's, unscreened. All electrons are taken to have one mean free path λ, which isn't calculated. Correlations that make electrons heavier are left out."], "structure": {"cell": {"a": 2.906, "c": 14.733}, "sites": [["Ru", "1a", 0, 0, 0], ["Ru", "2g", 0, 0, 0.1957], ["Ru", "2g", 0, 0, 0.3896], ["Cu", "1d", 0.5, 0.5, 0.5], ["Si", "2h", 0.5, 0.5, 0.1003], ["Si", "2h", 0.5, 0.5, 0.3021]], "relaxed_in": "r²SCAN", "starting_structure": "a calculated one from the Alexandria database"}, "values": {"plasma_frequency_eV": 5.23, "rms_fermi_velocity_1e5_m_per_s": 4.68, "resistivity_times_mean_free_path_1e-16_ohm_m2": 10.6, "lowest_plasma_frequency_eV": 2.99, "highest_plasma_frequency_eV": 6.05, "resistivity_times_mean_free_path_along_best_axis_1e-16_ohm_m2": 8.11, "resistivity_times_mean_free_path_along_worst_axis_1e-16_ohm_m2": 28.4}, "ground_state": {"method": "r²SCAN", "program": "dft", "energy_above_hull_meV_per_atom": 43, "magnetic_order": "none"}, "notes_on_the_results": {"notes": ["The plasma frequency is 6.05 eV in the ab plane and 2.99 along c, with a root mean square of 5.23. On their own k-mesh, these sums have 0.60 states per eV and atom at the Fermi level.", "The resistivity times λ is 8.11 × 10⁻¹⁶ Ω m² in the ab plane and 28.4 along c, with a harmonic mean of 10.6."]}, "run_times": {"this_property": ["r²SCAN single point with band energies (10 atoms, 392 k-points, bands at 77 k-points): 16 s on 4 vCPUs (AMD EPYC).", "r²SCAN single point with band energies, 9 runs (10 atoms, 392 k-points): from 9 s (bands at 162 k-points) to 22 s (bands at 1,320 k-points) on 16 vCPUs (AMD EPYC), summing to 2.4 min.", "BoltzTraP2, band interpolation and Boltzmann transport, 5 runs (10 atoms, 9 bands): from 8 s (77 irreducible k-points) to 57 s (2,640 irreducible k-points) on 4 vCPUs (AMD EPYC), summing to 1.7 min.", "Together these used 46 vCPU-minutes."]}}